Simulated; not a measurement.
{"formula": "KCeSe2", "space_group": "R-3m", "property": "orbital make-up of the electronic states", "method": {"name": "r²SCAN+rVV10, with Löwdin's projections of the states", "program": "our DFT code", "known_error": "In our tests on 61 crystals, our DFT code and VASP agreed within 0.05 eV on a centre and 1 point on a share nine times in ten, but another choice of orbitals often changes a share by 10 to 60% of itself, and typically moves a centre by 0.1 eV, or by 0.3 for an early metal's d and 0.7 for a metal's p."}, "notes": ["Our DFT code projects the states on free atoms' orbitals, made orthogonal by Löwdin's method, and our own script averages over energy, so counts and shares are approximate.", "A shell's centre is the mean energy of the middle 80% of its filled states, over all its element's atoms, and its marks are the means around their 10% and 90% points. Its count includes its share of the bonds, so a formally empty shell has one too.", "Energies are from the valence-band top, and states are counted down to −12 eV, or −17 for K 3p, Ce 5d and Se 4p. A shell may have gaps between its marks, so its centre is a mean and needn't be a level. Weight in a distant band can pull a mark far out, and the centre too.", "The shares of the highest filled and the lowest empty state are means over any states that are degenerate with them. Those within 0.3 eV can differ, since a flatter band nearby can outweigh that state.", "The rest of the states lies in shells that aren't named, such as most elements' outer s, or in no orbital, as between the atoms. Most metals' empty p shells aren't projected on, so their neighbours' counts and shares take in part of that weight.", "The d shell of Ce is wide enough to take in part of the neighbours' states, so its weight in the filled states can be too high.", "These states are calculated without spin–orbit coupling, which would split Ce 4f and Se 4p.", "The remaining notes are on the crystal's structure and ground state.", "r²SCAN leaves the 4f electron of trivalent Ce at the Fermi level, which can make an insulator a metal. A partly filled 4f shell has several states in r²SCAN, and a calculation can end in one that is up to 0.1 eV per atom above the lowest.", "r²SCAN+rVV10 can choose the wrong magnetic order, or give one to a crystal that really has none."], "caution": "The crystal's structure or ground state is in some doubt; see the notes after the results.", "structure": {"cell": {"a": 4.367, "c": 22.611}, "sites": [["K", "3a", 0, 0, 0], ["Ce", "3b", 0, 0, 0.5], ["Se", "6c", 0, 0, 0.2379]], "relaxed_in": "r²SCAN+rVV10", "starting_structure": "a calculated one from the Alexandria database"}, "values": {"filled_shells": {"K 3p": {"electrons_per_atom": 6.0, "centre_eV": -14.33, "lower_mark_eV": -14.4, "upper_mark_eV": -14.2}, "Ce 5d": {"electrons_per_atom": 1.7, "centre_eV": null, "lower_mark_eV": null, "upper_mark_eV": -2.4}, "Ce 4f": {"electrons_per_atom": 1.2, "centre_eV": -0.26, "lower_mark_eV": -2.1, "upper_mark_eV": 0.0}, "Se 4p": {"electrons_per_atom": 4.8, "centre_eV": -2.65, "lower_mark_eV": -3.5, "upper_mark_eV": -1.9}}, "shares_within_0.3_eV_of_the_valence_band_top_percent": {"Ce 4f": 99}, "shares_within_0.3_eV_of_the_conduction_band_bottom_percent": {"Ce 4f": 89, "Ce 5d": 7, "Se 4p": 2, "the rest": 2}, "shares_of_the_highest_filled_state_percent": {"Ce 4f": 100}, "shares_of_the_lowest_empty_state_percent": {"Ce 4f": 83, "Ce 5d": 13, "Se 4p": 1, "the rest": 2}, "other_spins_edge_below_the_valence_band_top_eV": 1.56, "other_spins_edge_above_the_conduction_band_bottom_eV": 0.2, "top_and_bottom_have_opposite_spins": false}, "ground_state": {"method": "r²SCAN+rVV10", "program": "our DFT code", "energy_above_hull_meV_per_atom": 0, "magnetic_order": "ferromagnetic", "kind_of_order_is_decided_in_this_method": false}, "notes_on_the_results": {"notes": ["Part of Ce 5d lies far down, among the s bands, which pull its lower mark down to −11.4 eV, and can pull its centre too, which comes out at −3.69 eV, so neither is given as a value.", "The highest energy at which K 3p holds most of the states is −14.25 eV, and the next band begins 1.10 eV above that.", "The remaining notes are on the crystal's structure and ground state.", "The magnetic order is undecided, since the lowest states are too close to rank with confidence.", "Beside the open 4f shell of trivalent Ce, the gap in r²SCAN+rVV10 usually opens at the 4f levels, and one of this size was typically a third of HSE06's in our tests."]}, "run_times": {"this_property": ["Our DFT code, r²SCAN+rVV10 single point with density of states (4 atoms, 8×8×8 k-mesh, 15×15×15 k-mesh for the density of states, spin-polarised): 34 s on 16 vCPUs (Intel Xeon)."]}}